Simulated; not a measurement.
{"material": "amorphous SiO₂/largely crystalline HfO₂ with an oxide layer of 75% Al and 25% Ba", "family": "dipole layers between amorphous silica and largely crystalline hafnia", "design": {"dopant": "Ba", "codopant": "Al", "share": 75}, "added_cations_1e14_per_cm2": {"Al": 5.44, "Ba": 1.81}, "method": "Learned potentials made this structure. NEP89 quenched the two films, and PET-MAD relaxed them, and then, with every mass set to 25 u, melted the middle of the stack at 5000 K, held it at 3200 K for 4.5 ps, cooled it to 1400 K in 9 ps and then to 100 K, and relaxed it. r²SCAN at 500 eV (PAW, Γ point, dipole correction) then relaxed it for up to 12 steps, towards 0.12 eV/Å. Atoms tagged 0 stayed where the potentials put them, and those tagged 2 moved as one body. The undoped stacks' and crystalline oxides' values were calculated beforehand in the DFT code, with the same PAW files. A threshold shift is the vacuum step of a blank, which is the same stack with a layer of HfO₂, less this stack's.", "check_against_measurements": "This method missed its check: for six elements, differences between mean shifts were 0.32 V off, where 0.25 was allowed and predicting no change gives 0.44. That supports a large change's direction, and not its size. The other quantities are unchecked. Measured with Al alone, in other stacks: +40 mV for each 10¹⁴/cm² (Suarez-Segovia et al., IEEE Electron Device Letters), and +0.12 V for 0.56 nm of its oxide (Zheng et al., IEEE Transactions on Electron Devices, 2022). No measured shift was compared for Ba.", "limits": "There is no silicon channel, gate metal or fixed charge, and the layer was put at the interface by hand. The potentials have no explicit long-range electrostatics. PET-MAD's energies favour large dipoles more than r²SCAN's do, so it probably exaggerates differences between layers. The slab's free faces can set its gap. The melt's height is fixed by an assumed volume for each oxide, which the added thickness mostly repeats.", "note": "This is one small glass. Its step scatters from glass to glass by 0.6 to 1.2 V, depending on the layer, so only the mean of many is a prediction. A state's shares are as the DFT code divides it among the atoms, and another division would give other shares.", "zero_of_the_shifts": "The blank only adds HfO₂ to HfO₂, which should shift nothing, yet its vacuum step lies 0.26 ± 0.05 V from that of the stack with no layer, for an unknown cause. So the zero of these shifts is unsure by about that much, and those from the blank were mostly more negative than the measured ones.", "threshold_shift_of_all_cells_V": {"mean": -0.43, "standard_error": 0.08, "cells": 127, "mean_from_the_stack_with_no_layer": -0.165}, "r2SCAN": {"vacuum_step_hafnia_less_silica_eV": -1.316, "slab_gap_eV": 4.292, "highest_filled_state_shares": {"Si": 0.01, "O": 0.95, "Hf": 0.03, "Ba": 0.0, "Al": 0.01}, "lowest_empty_state_shares": {"Si": 0.0, "O": 0.39, "Hf": 0.61, "Ba": 0.0, "Al": 0.0}, "threshold_shift_V": -0.289, "largest_force_left_eV_per_angstrom": 0.108, "dopants": {"Al": {"effective_coordination_number": 4.12, "oxygen_bond_angstrom": 1.791, "share_of_its_oxygens_on_Si": 0.52, "share_of_its_oxygens_on_Hf": 0.61}, "Ba": {"effective_coordination_number": 4.24, "oxygen_bond_angstrom": 2.694, "share_of_its_oxygens_on_Si": 0.56, "share_of_its_oxygens_on_Hf": 0.56}}, "Si_O_Si_bridges": 39, "oxygens_on_one_Si": 18, "O_O_bonds": 0}, "structure_from_the_learned_potentials": {"cell_angstrom": [10.5, 10.5, 29.0], "elements": "Si Si O O Si O O Si O Si Si Si O O O O Si Si O O O O Si O O O O O Si O Si O O O O O Si O Si O Si O O O O O O O O O Si O Si Si Si Si O Si O O O O O Si Si O O O O O O Si O Hf O Hf O O O O O O O O O Hf O Hf Hf O O O O O O Hf Hf O Hf Hf O O O O O O Hf Hf O Hf Hf Hf O O Hf O Hf O O Hf O Hf O O Hf Hf O Hf O O O O O O Hf O O O O Hf O Hf O O O Ba Al O O Ba O O Al Al O O O O Al Al O O Al", "tags": "0110000100011010001011010101101001010110101110000001011100011110110101012221211111212112122112121111211222211121222122222222121122211122112211111111111111111111111", "positions_angstrom": [[4.136, 7.156, 6.394], [8.572, 9.313, 13.144], [7.899, 6.692, 15.277], [8.192, 3.64, 8.712], [0.783, 10.255, 6.046], [3.46, 0.611, 9.078], [5.888, 6.121, 8.612], [6.874, 5.428, 11.361], [10.328, 5.417, 7.991], [1.398, 2.364, 6.539], [1.23, 7.497, 5.965], [3.947, 8.889, 14.82], [8.856, 8.939, 11.57], [1.045, 3.868, 6.115], [3.084, 3.842, 10.811], [9.166, 0.664, 8.911], [3.33, 0.616, 7.47], [4.938, 7.411, 9.009], [7.466, 1.864, 10.884], [4.761, 0.127, 6.931], [5.888, 10.216, 11.138], [7.11, 8.731, 13.529], [5.347, 4.935, 7.59], [1.957, 8.915, 9.945], [4.253, 4.158, 8.5], [3.745, 0.05, 14.751], [7.31, 9.97, 7.147], [1.5, 6.407, 9.763], [8.875, 7.484, 10.842], [4.71, 5.647, 6.275], [10.483, 1.523, 9.329], [0.608, 2.029, 7.92], [0.932, 1.259, 5.41], [3.254, 10.279, 11.608], [3.703, 7.352, 7.953], [5.562, 4.762, 10.7], [5.804, 9.42, 7.215], [5.079, 2.225, 10.261], [8.312, 3.098, 10.25], [8.168, 1.87, 6.765], [2.678, 3.773, 12.39], [9.794, 10.191, 6.642], [9.568, 8.421, 14.097], [8.737, 0.329, 13.576], [3.789, 4.467, 13.312], [0.265, 6.257, 5.522], [1.03, 7.616, 7.594], [5.348, 8.243, 6.147], [2.071, 10.156, 7.064], [5.714, 8.797, 8.719], [7.937, 3.423, 7.139], [1.093, 0.82, 10.274], [8.584, 0.428, 7.389], [2.469, 10.441, 10.221], [4.499, 3.715, 10.068], [2.319, 7.49, 10.644], [6.418, 3.913, 6.962], [10.377, 4.962, 6.428], [2.784, 7.264, 5.537], [4.134, 7.631, 10.508], [7.359, 6.85, 10.695], [9.89, 2.644, 10.365], [5.457, 1.635, 12.835], [0.256, 6.779, 8.759], [5.962, 1.324, 11.32], [4.466, 8.366, 13.284], [2.973, 2.084, 6.841], [9.52, 7.623, 9.341], [0.846, 8.879, 5.195], [10.418, 2.602, 18.251], [8.918, 4.305, 6.184], [9.534, 7.041, 14.941], [3.55, 0.366, 23.741], [10.17, 7.364, 22.278], [6.036, 2.114, 21.978], [4.591, 9.241, 19.213], [6.034, 5.613, 21.985], [4.546, 7.397, 20.169], [6.468, 9.322, 18.758], [10.0, 4.093, 20.186], [2.355, 3.974, 19.385], [5.788, 5.276, 18.438], [0.785, 9.112, 21.985], [9.678, 7.327, 19.945], [0.783, 5.614, 21.991], [6.123, 7.155, 14.168], [1.233, 0.497, 16.459], [2.257, 2.115, 23.37], [6.146, 3.019, 18.518], [8.799, 3.863, 23.746], [8.76, 2.119, 21.782], [6.515, 5.773, 12.863], [10.35, 7.293, 16.302], [3.513, 2.121, 21.786], [4.636, 0.487, 20.165], [10.17, 3.864, 22.275], [3.281, 2.161, 19.74], [7.532, 3.741, 19.799], [8.133, 5.697, 19.854], [9.012, 2.227, 19.582], [6.035, 9.113, 21.982], [5.351, 5.537, 15.409], [4.295, 2.216, 17.972], [3.511, 9.112, 21.789], [3.548, 3.863, 23.744], [8.757, 5.613, 21.789], [2.256, 5.612, 23.374], [0.528, 10.239, 18.172], [6.983, 3.567, 16.78], [8.188, 8.911, 19.766], [2.256, 9.112, 23.373], [1.966, 6.709, 16.641], [8.799, 0.366, 23.736], [8.797, 7.364, 23.748], [7.505, 9.112, 23.37], [7.153, 7.3, 20.267], [10.173, 0.364, 22.269], [6.358, 3.862, 23.796], [3.508, 5.613, 21.788], [7.507, 2.115, 23.366], [3.548, 7.363, 23.743], [4.923, 0.364, 22.271], [6.36, 0.366, 23.796], [1.108, 3.862, 23.802], [3.986, 5.591, 19.494], [7.505, 5.612, 23.373], [5.313, 8.45, 15.607], [6.882, 5.47, 16.76], [1.11, 0.365, 23.796], [1.107, 7.366, 23.805], [6.357, 7.364, 23.798], [0.654, 5.728, 18.082], [2.135, 0.803, 18.874], [4.02, 9.921, 17.443], [4.919, 3.863, 22.27], [8.759, 9.11, 21.788], [4.798, 3.667, 20.13], [8.465, 6.158, 17.921], [0.785, 2.116, 21.982], [4.92, 7.362, 22.272], [3.381, 6.625, 17.997], [3.136, 0.987, 16.689], [9.154, 9.099, 17.988], [2.547, 5.064, 15.823], [10.332, 5.9, 14.171], [7.194, 10.2, 16.32], [0.623, 6.028, 12.612], [3.923, 2.536, 15.309], [2.563, 2.203, 12.894], [10.424, 2.028, 13.09], [9.794, 0.302, 19.994], [2.663, 8.111, 15.335], [10.105, 7.26, 18.115], [0.672, 4.146, 18.821], [9.792, 6.446, 11.601], [8.071, 4.333, 11.247], [1.152, 8.414, 18.166], [1.965, 7.156, 12.155], [3.99, 1.604, 13.761], [3.934, 4.388, 15.051], [1.184, 4.367, 12.475], [7.461, 1.492, 18.526], [4.624, 9.192, 11.721]]}, "structure_after_r2SCAN": {"cell_angstrom": [10.5, 10.5, 29.0], "elements": "Si Si O O Si O O Si O Si Si Si O O O O Si Si O O O O Si O O O O O Si O Si O O O O O Si O Si O Si O O O O O O O O O Si O Si Si Si Si O Si O O O O O Si Si O O O O O O Si O Hf O Hf O O O O O O O O O Hf O Hf Hf O O O O O O Hf Hf O Hf Hf O O O O O O Hf Hf O Hf Hf Hf O O Hf O Hf O O Hf O Hf O O Hf Hf O Hf O O O O O O Hf O O O O Hf O Hf O O O Ba Al O O Ba O O Al Al O O O O Al Al O O Al", "tags": "0110000100011010001011010101101001010110101110000001011100011110110101012221211111212112122112121111211222211121222122222222121122211122112211111111111111111111111", "positions_angstrom": [[4.136, 7.156, 6.394], [8.777, 9.554, 13.034], [8.197, 7.096, 15.3], [8.192, 3.64, 8.712], [0.783, 10.255, 6.046], [3.46, 0.611, 9.078], [5.888, 6.121, 8.612], [6.995, 5.517, 11.401], [10.328, 5.417, 7.991], [1.398, 2.364, 6.539], [1.23, 7.497, 5.965], [4.28, 9.228, 14.887], [9.031, 9.107, 11.47], [1.045, 3.868, 6.115], [3.232, 4.077, 10.928], [9.166, 0.664, 8.911], [3.33, 0.616, 7.47], [4.938, 7.411, 9.009], [7.508, 1.97, 10.851], [4.761, 0.127, 6.931], [5.907, 10.354, 11.168], [7.345, 8.896, 13.387], [5.347, 4.935, 7.59], [1.976, 8.952, 9.897], [4.253, 4.158, 8.5], [4.124, 0.388, 14.85], [7.31, 9.97, 7.147], [1.5, 6.445, 9.787], [8.957, 7.593, 10.878], [4.71, 5.647, 6.275], [10.478, 1.53, 9.326], [0.608, 2.029, 7.92], [0.932, 1.259, 5.41], [3.235, 10.332, 11.61], [3.703, 7.352, 7.953], [5.723, 4.791, 10.708], [5.804, 9.42, 7.215], [5.078, 2.291, 10.258], [8.376, 3.186, 10.258], [8.168, 1.87, 6.765], [2.863, 4.053, 12.518], [9.794, 10.191, 6.642], [9.831, 8.759, 14.018], [8.878, 0.59, 13.403], [3.946, 4.816, 13.415], [0.265, 6.257, 5.522], [1.03, 7.616, 7.594], [5.348, 8.243, 6.147], [2.071, 10.156, 7.064], [5.714, 8.797, 8.719], [7.937, 3.423, 7.139], [1.093, 0.844, 10.278], [8.584, 0.428, 7.389], [2.466, 10.468, 10.215], [4.576, 3.809, 10.094], [2.354, 7.549, 10.618], [6.418, 3.913, 6.962], [10.377, 4.962, 6.428], [2.784, 7.264, 5.537], [4.148, 7.658, 10.496], [7.441, 6.951, 10.726], [9.944, 2.699, 10.336], [5.628, 1.888, 12.828], [0.256, 6.779, 8.759], [6.022, 1.457, 11.318], [4.668, 8.607, 13.346], [2.973, 2.084, 6.841], [9.545, 7.625, 9.353], [0.846, 8.879, 5.195], [10.828, 3.147, 18.345], [8.918, 4.305, 6.184], [9.83, 7.468, 14.992], [3.999, 0.964, 23.842], [10.618, 7.962, 22.378], [6.485, 2.713, 22.078], [4.994, 9.842, 19.383], [6.482, 6.212, 22.085], [4.965, 7.974, 20.248], [6.871, 9.865, 18.934], [10.432, 4.668, 20.288], [2.739, 4.522, 19.478], [6.14, 5.824, 18.518], [1.233, 9.711, 22.086], [10.089, 7.904, 20.01], [1.231, 6.213, 22.092], [6.385, 7.394, 14.147], [1.682, 0.976, 16.575], [2.706, 2.713, 23.47], [6.564, 3.546, 18.662], [9.247, 4.461, 23.847], [9.208, 2.718, 21.883], [6.658, 5.895, 12.908], [10.646, 7.84, 16.331], [3.961, 2.72, 21.886], [5.106, 1.115, 20.275], [10.618, 4.462, 22.375], [3.685, 2.733, 19.835], [7.958, 4.327, 19.895], [8.56, 6.29, 19.953], [9.432, 2.798, 19.693], [6.483, 9.712, 22.083], [5.673, 5.859, 15.496], [4.699, 2.772, 18.066], [3.959, 9.71, 21.89], [3.996, 4.462, 23.845], [9.205, 6.211, 21.89], [2.704, 6.211, 23.475], [0.945, 10.76, 18.275], [7.422, 4.075, 16.937], [8.619, 9.487, 19.894], [2.704, 9.711, 23.473], [2.277, 7.101, 16.716], [9.247, 0.965, 23.837], [9.246, 7.962, 23.848], [7.953, 9.711, 23.471], [7.592, 7.88, 20.43], [10.621, 0.963, 22.37], [6.806, 4.461, 23.896], [3.956, 6.211, 21.888], [7.955, 2.713, 23.467], [3.996, 7.961, 23.843], [5.371, 0.963, 22.372], [6.808, 0.964, 23.896], [1.556, 4.461, 23.902], [4.386, 6.161, 19.587], [7.953, 6.211, 23.473], [5.667, 8.754, 15.614], [7.225, 5.959, 16.848], [1.558, 0.963, 23.896], [1.556, 7.964, 23.906], [6.805, 7.963, 23.899], [0.938, 6.251, 18.134], [2.619, 1.266, 18.982], [4.597, 10.441, 17.534], [5.368, 4.462, 22.371], [9.207, 9.708, 21.888], [5.204, 4.231, 20.237], [8.769, 6.789, 18.002], [1.233, 2.714, 22.083], [5.368, 7.96, 22.372], [3.666, 7.098, 18.1], [3.583, 1.453, 16.82], [9.538, 9.669, 18.083], [2.888, 5.424, 15.982], [10.638, 6.265, 14.33], [7.446, 10.531, 16.482], [0.744, 6.237, 12.694], [4.295, 2.909, 15.378], [2.808, 2.485, 13.037], [10.647, 2.227, 13.051], [10.24, 0.88, 20.1], [2.986, 8.51, 15.448], [10.438, 7.846, 18.151], [1.064, 4.695, 18.901], [9.844, 6.604, 11.745], [8.217, 4.442, 11.249], [1.518, 8.933, 18.225], [2.064, 7.314, 12.156], [4.259, 1.922, 13.869], [4.241, 4.758, 15.14], [1.339, 4.585, 12.592], [7.864, 2.018, 18.712], [4.65, 9.33, 11.738]]}, "run_times": ["melt and quench of 2 cells with the learned potential PET-MAD, 64 runs (163 atoms): 2,420 to 5,878 s each on 4 vCPUs (AMD EPYC, Intel Xeon).", "r²SCAN relaxation, 127 runs (163 atoms): 106 to 1,000 s each on 16 vCPUs (AMD EPYC, Intel Xeon).", "HSE06 single point, 4 runs (163 atoms): 404 to 1,352 s each on 16 vCPUs (AMD EPYC, Intel Xeon)."]}